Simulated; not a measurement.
{"formula": "Cu2HgSiTe2Se2", "space_group": "C2", "property": "quasiparticle band gap", "method": {"name": "G₀W₀ from HSE06 with the DFT code's correction for the incomplete basis, without phonons or spin–orbit coupling, but for the values that name the coupling", "program": "The DFT code, with the basis correction from", "known_error": "In our tests on 40 compounds of Cu, G₀W₀ from HSE06 with the basis correction and the self-energy's diagonal alone missed 27 measured band gaps by 0.2 eV on average (by 5% in the median) and by 0.9 at worst, and was too wide in 20 and too narrow in 7. It lay from 0.15 eV above to 0.96 eV above the 13 measured optical gaps, which excitons can lower, and differed from them by 14% in the median. Spin–orbit coupling was included in 1 of those tests."}, "notes": ["For the gap with spin–orbit coupling, each band edge is moved as the coupling moves it in r²SCAN."], "structure": {"cell": {"a": 12.661, "b": 5.932, "c": 5.909, "beta": 116.7}, "sites": [["Cu", "4c", 0.2499, 0, 0.2774], ["Hg", "2a", 0, 0.507, 0], ["Si", "2b", 0, 0.0332, 0.5], ["Te", "4c", 0.1391, 0.7859, 0.8607], ["Se", "4c", 0.1297, 0.2366, 0.4011]], "relaxed_in": "r²SCAN+rVV10", "starting_structure": "a calculated one from the Open Quantum Materials Database"}, "values": {"band_gap_eV": 1.04, "gap_type": "direct", "valence_top_at": "Γ", "conduction_bottom_at": "Γ", "least_direct_gap_eV": 1.04, "numerical_error_eV": 0.25, "quasiparticle_weight_at_valence_top": 0.76, "quasiparticle_weight_at_conduction_bottom": 0.79, "gap_between_the_same_states_in_HSE06_eV": 0.84, "gap_between_the_same_states_with_bare_exchange_eV": 6.6, "band_gap_with_spin_orbit_eV": 0.98, "least_direct_gap_with_spin_orbit_eV": 0.98}, "ground_state": {"method": "r²SCAN+rVV10", "program": "dft", "energy_above_hull_meV_per_atom": 31, "band_gap_eV": 0.23, "band_gap_with_spin_orbit_eV": 0.17, "magnetic_order": "none"}, "notes_on_the_results": {"notes": ["On 64 k-points, with the screening and the empty bands cut off at 100 eV, G₀W₀'s gap is an unconverged 0.79 eV between the final edge states. Extrapolating the mesh, from 32 and 64 points, changes that by +0.03 eV. The DFT code's own correction for the incomplete basis, taken from two further runs on that finer mesh, one without it and one with it and with the program's own choice of bands and screening cutoff, changes it by +0.22 eV. The numerical error is about ±0.25 eV, mostly from the basis. The basis's share of that error isn't measured for this crystal, but is taken as 40% of the correction, and at least 0.25 eV.", "The compact d levels of Cu converge very slowly with the basis in GW, so where they form a band edge, the gap rests on the DFT code's correction for that basis, and may be off by a few tenths of an eV.", "With the coupling, r²SCAN's least direct gap is 0.19 eV. Its bands are taken not to be inverted, since the states on the gap's two sides don't exchange their weights on the elements.", "As is usual, this G₀W₀ takes only the self-energy's diagonal, and linearises the quasiparticle equation. The weights Z are from the runs without the basis correction.", "The DFT code gives the quasiparticle levels and their correction for the basis, and our own scripts extrapolate them in k-points and interpolate them onto a denser mesh of k-points."]}, "run_times": {"this_property": ["G₀W₀@HSE06 quasiparticle energies with their ground state (8 atoms, 32 k-points, 513 bands, 100 eV screening cutoff): 33 s on 16 vCPUs (AMD EPYC).", "G₀W₀@HSE06 quasiparticle energies with their ground state (8 atoms, 4×4×4 k-mesh, 513 bands, 100 eV screening cutoff): 35 s on 60 vCPUs (AMD EPYC).", "r²SCAN+rVV10 single point with band energies (8 atoms, 135 k-points, bands at 24 k-points): 7 s on 16 vCPUs (AMD EPYC).", "r²SCAN+rVV10 single point with band energies (8 atoms, 135 k-points, bands at 1 k-point): 26 s on 4 vCPUs (Intel Xeon).", "G₀W₀@HSE06 quasiparticle energies without the basis correction, with their ground state (8 atoms, 4×4×4 k-mesh, 513 bands, 100 eV screening cutoff): 4.5 min on 4 vCPUs (Intel Xeon).", "G₀W₀@HSE06 quasiparticle energies with the basis correction, with their ground state (8 atoms, 4×4×4 k-mesh, 329 bands, 100 eV screening cutoff): 4.5 min on 4 vCPUs (Intel Xeon).", "r²SCAN single point, 2 runs (8 atoms): 9 s (48 k-points) and 23 s (200 k-points) on 4 vCPUs (AMD EPYC).", "r²SCAN single point with band energies (8 atoms, 135 k-points, bands at 172 k-points): 20 s on 16 vCPUs (AMD EPYC).", "r²SCAN single point with band energies (8 atoms, 135 k-points, bands at 5 k-points): 14 s on 4 vCPUs (AMD EPYC).", "r²SCAN+SOC single point with band energies, 2 runs (8 atoms, 75 k-points): 10 s (bands at 7 k-points) and 21 s (with a search for the band edges over many further k-points) on 16 vCPUs (AMD EPYC).", "r²SCAN single point with band energies, 2 runs (8 atoms): 6 s (75 k-points, bands at 7 k-points) and 13 s (135 k-points, bands at 1 k-point) on 4 vCPUs (AMD EPYC 9R45).", "Together these used 1.7 vCPU-hours."]}}